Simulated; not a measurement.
{"formula": "CdIn4P4Se", "space_group": "R3m", "property": "quasiparticle band gap", "method": {"name": "G₀W₀ from r²SCAN, without phonons or spin–orbit coupling, but for the values that name the coupling", "program": "dft", "known_error": "In our tests on 16 semiconductors with heavy atoms, none an oxide, G₀W₀ from r²SCAN missed the measured band gap by 0.2 eV on average without spin–orbit coupling, and by 0.13 with it."}, "notes": ["For the gap with spin–orbit coupling, each band edge is moved as the coupling moves it in r²SCAN.", "The DFT code gives the quasiparticle levels, and our own scripts extrapolate them in plane waves and k-points and interpolate them onto a denser mesh of k-points."], "structure": {"cell": {"a": 4.178, "c": 51.618}, "sites": [["Cd", "3a", 0, 0, 0], ["In", "3a", 0, 0, 0.1957], ["In", "3a", 0, 0, 0.3977], ["In", "3a", 0, 0, 0.5945], ["In", "3a", 0, 0, 0.7967], ["P", "3a", 0, 0, 0.0484], ["P", "3a", 0, 0, 0.2455], ["P", "3a", 0, 0, 0.4475], ["P", "3a", 0, 0, 0.8464], ["Se", "3a", 0, 0, 0.645]], "relaxed_in": "r²SCAN+rVV10", "starting_structure": "a calculated one, made by putting other elements into a structure from the Materials Project or the Crystallography Open Database and relaxing it with the learned potential PET-OMat"}, "values": {"band_gap_eV": 1.3, "gap_type": "direct", "valence_top_at": "Γ", "conduction_bottom_at": "Γ", "least_direct_gap_eV": 1.3, "numerical_error_eV": 0.07, "quasiparticle_weight_at_valence_top": 0.76, "quasiparticle_weight_at_conduction_bottom": 0.78, "gap_between_the_same_states_in_r²SCAN_eV": 0.92, "gap_between_the_same_states_with_bare_exchange_eV": 6.0, "band_gap_with_spin_orbit_eV": 1.26, "least_direct_gap_with_spin_orbit_eV": 1.26}, "ground_state": {"method": "r²SCAN+rVV10", "program": "dft", "energy_above_hull_meV_per_atom": 11, "band_gap_eV": 0.89, "magnetic_order": "none"}, "notes_on_the_results": {"notes": ["G₀W₀ starts from r²SCAN without rVV10, whose gap on this structure is 0.92 eV.", "On 49 k-points, with the screening and the empty bands cut off at 100 eV, G₀W₀'s gap is an unconverged 1.27 eV. Extrapolating the mesh, from 25 and 49 points, changes that by +0.05 eV. Extrapolating the basis, by runs with harder PAW files and cutoffs of up to 260 eV on a coarser mesh, and by a remainder that is fitted to higher cutoffs in small cells, changes it by −0.03 eV. The numerical error is about ±0.07 eV, mostly from the basis."]}, "run_times": {"this_property": ["G₀W₀@r²SCAN quasiparticle energies with their ground state, 4 runs (10 atoms): from 14 s (4 k-points, 645 bands, 100 eV screening cutoff) to 71 s (25 k-points, 645 bands, 100 eV screening cutoff) on 4 vCPUs, summing to 2.5 min.", "G₀W₀@r²SCAN quasiparticle energies with their ground state, 2 runs (10 atoms): 31 s (4 k-points, 2,546 bands, 260 eV screening cutoff) and 44 s (49 k-points, 645 bands, 100 eV screening cutoff) on 16 vCPUs (AMD EPYC).", "r²SCAN+rVV10 single point with band energies (10 atoms, 121 k-points, bands at 11 k-points): 18 s on 4 vCPUs (Intel Xeon).", "r²SCAN single point, 2 runs (10 atoms): 10 s (49 k-points) and 15 s (196 k-points) on 4 vCPUs.", "r²SCAN single point with band energies, 2 runs (10 atoms, 121 k-points): 14 s (bands at 3 k-points) and 24 s (bands at 72 k-points) on 4 vCPUs (AMD EPYC).", "r²SCAN+SOC single point with band energies (10 atoms, 100 k-points, with a search for the band edges over many further k-points): 25 s on 16 vCPUs (AMD EPYC).", "Together these used 42 vCPU-minutes."]}}